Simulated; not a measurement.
{"material": "amorphous Ge₂₀Ag₁₁Se₄₇S₂₂", "nominal_atomic_percent": {"Ag": 11.0, "Ge": 20.0, "S": 22.0, "Se": 47.0}, "how_its_cells_were_made": "The learned potential PET-MAD-S 1.6 cooled 6 melts of about 99 atoms (starting temperature 1200 to 1400 K) at 13 to 15 K/ps, under 1 GPa and with its pressure corrected to DFT's, to 45% of their starting temperature, and then to 300 K in a few ps. VASP, in r²SCAN+rVV10 without spin, then relaxed each glass's atoms and volume at 0 K. The melts were cooled under a load, which was chosen to bring six trial glasses near their measured densities. So fast a quench leaves more disorder than a real glass has, and the composition may really crystallise or unmix.", "cell": "Number 1 of 6. One cell's values scatter about the glass's.", "atoms_in_the_cell": {"Ag": 10, "Ge": 19, "S": 21, "Se": 45}, "structure": {"method": "A learned potential's quench, last relaxed in r²SCAN+rVV10 by our DFT code.", "cubic_cell_side_angstrom": 13.598, "positions_angstrom": {"Ag": [[11.21, 0.83, 4.85], [4.43, 4.77, 9.81], [12.3, 5.78, 10.41], [10.32, 10.66, 3.56], [10.5, 12.83, 7.19], [9.42, 3.35, 9.66], [7.14, 6.14, 10.25], [6.84, 12.27, 5.12], [6.74, 7.9, 12.48], [13.17, 6.82, 6.25]], "Ge": [[0.32, 13.58, 8.84], [1.18, 4.8, 8.26], [12.53, 13.03, 1.09], [5.87, 5.44, 1.51], [9.37, 4.88, 13.03], [11.41, 5.02, 2.42], [12.75, 8.41, 2.15], [8.14, 5.44, 4.4], [0.19, 10.91, 7.35], [3.34, 11.62, 8.37], [7.83, 2.44, 6.42], [2.08, 6.23, 1.18], [11.15, 9.23, 8.85], [6.54, 2.97, 12.31], [8.12, 10.99, 11.8], [4.25, 8.2, 10.0], [1.2, 5.55, 11.41], [8.38, 8.85, 6.35], [10.64, 10.43, 13.46]], "S": [[1.67, 1.52, 1.22], [2.27, 10.63, 6.64], [12.19, 6.77, 3.6], [6.1, 8.91, 6.41], [12.7, 11.23, 13.3], [9.78, 5.44, 10.93], [8.37, 11.71, 9.7], [4.83, 1.17, 3.32], [10.62, 9.05, 1.67], [6.44, 8.42, 10.01], [8.01, 4.7, 6.5], [9.16, 12.09, 13.49], [5.46, 11.86, 7.57], [1.7, 4.51, 13.47], [6.67, 3.76, 10.24], [12.1, 1.3, 13.41], [6.1, 4.9, 3.68], [11.4, 5.4, 0.23], [2.09, 3.79, 10.03], [5.61, 8.4, 4.49], [9.56, 4.11, 3.26]], "Se": [[10.6, 11.55, 9.55], [8.69, 2.63, 13.29], [3.4, 6.78, 11.71], [0.64, 8.0, 0.35], [13.14, 13.09, 6.55], [2.0, 1.05, 12.71], [12.79, 3.09, 2.6], [12.61, 8.4, 10.4], [1.53, 7.15, 8.42], [12.6, 3.11, 5.01], [6.52, 9.85, 3.04], [1.63, 5.25, 3.26], [5.4, 1.08, 11.45], [9.62, 1.7, 7.72], [4.93, 3.69, 0.26], [8.97, 7.66, 4.35], [2.45, 4.1, 6.34], [7.89, 6.45, 0.66], [4.07, 13.55, 12.98], [2.13, 7.05, 4.79], [9.06, 11.05, 5.77], [2.69, 0.3, 8.81], [3.85, 7.02, 7.95], [12.48, 4.76, 7.89], [10.8, 13.05, 2.67], [4.49, 12.73, 4.1], [5.56, 2.01, 7.05], [5.82, 11.39, 12.0], [12.21, 9.31, 6.64], [11.35, 0.62, 11.46], [4.82, 11.1, 2.04], [9.31, 7.84, 8.3], [0.11, 10.06, 3.57], [6.11, 0.19, 8.42], [13.53, 11.38, 9.7], [9.47, 9.01, 11.93], [2.98, 10.2, 10.24], [4.98, 9.65, 13.35], [2.25, 9.02, 3.53], [6.87, 1.36, 2.61], [12.68, 1.75, 9.87], [1.1, 13.18, 2.13], [8.28, 1.0, 4.53], [1.09, 2.28, 5.76], [4.27, 7.24, 1.55]]}}, "density": {"method": "The volume that VASP's r²SCAN+rVV10 gave after the learned potential's quench.", "known_error": "It was about 4% under the measured density in 32 chalcogenide glasses and films.", "g_per_cm3": 4.42}, "thermal_conductivity": {"method": "Calculated by the harmonic theory of Allen and Feldman, in r²SCAN+rVV10 without spin, by our plane-wave PAW DFT code. That relaxed the cell's atoms again at its volume, to 0.003 eV/Å, and found its force constants by perturbation theory, at 420 eV and Γ. They were interpolated to 4×4×4 wavevectors, with the long-ranged forces of the Born charges. A mode's diffusivity sums its couplings to the others by the heat flux, and we gave that sum's delta function a Gaussian's standard deviation of 0.46 meV, which is four spacings of the lower half of the modes. The modes have Bose–Einstein statistics, and the structure is frozen at every temperature. Anharmonicity, the long free paths of sound waves, any electrons' heat and a film's interfaces are left out.", "known_error": "It usually reads low, and it failed its check on changes. For about 35 chalcogenide glasses and films at room temperature, it gave a median of about 0.75 of the measured value, and 0.6 to 1.15 for eight in ten. Most bulk selenides read about 0.7, as did Ge₂Sb₂Te₅, the best-measured film, while one laboratory's films and two Te-rich glasses mostly read high. It followed the changes among bulk Ge–Ga–Se glasses, but among like tellurides it did worse than assuming none. Other temperatures are unchecked, and many such glasses soften or crystallise below 600 K.", "cautions": ["Some of these results are doubtful; see the notes after them."], "at_300_k_w_per_m_k": 0.169, "along_x_y_and_z_at_300_k_w_per_m_k": [0.176, 0.154, 0.178], "by_temperature_w_per_m_k": {"100 K": 0.151, "150 K": 0.161, "200 K": 0.166, "250 K": 0.168, "300 K": 0.169, "400 K": 0.171, "500 K": 0.171, "600 K": 0.172}, "notes_on_the_results": {"cautions": ["In this cell, some interpolated modes away from Γ are imaginary, and are left out."]}}, "dielectric_response": {"method": "Perturbation theory in r²SCAN+rVV10 by our DFT code, on one shifted k-point, with the ions' part from the harmonic modes at Γ. One soft mode can dominate that part in a cell.", "known_error": "These weren't checked against measurements, and defect levels in a quenched cell's gap can inflate them. In 99 chalcogenide cells the electronic constant was a median 6% above that of a method in VASP, and the static one 9%.", "electronic_dielectric_constant": 7.36, "static_dielectric_constant": 10.8, "mean_born_charges_e": {"Ag": 1.01, "Ge": 2.6, "S": -1.31, "Se": -0.71}}, "run_times": ["r²SCAN+rVV10 relaxation, perturbation theory with a field and Allen–Feldman sums in our DFT code (95 atoms): 2,641 s on 16 vCPUs (AMD EPYC)."]}